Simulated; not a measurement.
{"formula": "Sr2Au4InAl3", "space_group": "P-4m2", "property": "Bader charges", "method": {"name": "r²SCAN, with Bader's analysis of the density", "program": "our DFT code", "known_error": "In our tests on over 100 crystals, our DFT code's and VASP's mean charges of an element differed by 0.01 e in the median, and by about 0.3 e at most, in perchlorates, where our DFT code's match a calculation with all the electrons."}, "notes": ["Sites are numbered by element in the order of the structure's list, and are given only where an element's atoms differ by 0.05 e or more.", "A Bader charge is not an oxidation state: in a salt it's usually smaller, and in an alloy it also counts how the atoms share the space.", "Our own script averages the atoms' charges, and gives any maximum of the density on a bond between two like atoms of a non-metal or metalloid to those atoms.", "Electrons between the atoms, as in an electride, count as an atom's unless the density has a maximum there.", "The values leave out spin–orbit coupling."], "values": {"mean_charges_e": {"Sr": 1.43, "Au": -1.89, "In": 0.31, "Al": 1.46}, "charges_of_unlike_sites_e": {"Au1": -1.75, "Au2": -1.76, "Au3": -2.02, "Al1": 1.11, "Al2": 1.63}, "mean_basin_volumes_Å3": {"Sr": 18.9, "Au": 32.2, "In": 21.6, "Al": 10.9}}, "structure": {"cell": {"a": 4.532, "c": 10.764}, "sites": [["Sr", "2g", 0, 0.5, 0.2442], ["Au", "1a", 0, 0, 0], ["Au", "1b", 0.5, 0.5, 0], ["Au", "2g", 0, 0.5, 0.645], ["In", "1c", 0.5, 0.5, 0.5], ["Al", "1d", 0, 0, 0.5], ["Al", "2g", 0, 0.5, 0.8818]], "relaxed_in": "r²SCAN", "starting_structure": "a calculated one from the Alexandria database"}, "ground_state": {"method": "r²SCAN", "program": "our DFT code", "energy_above_hull_meV_per_atom": 21, "magnetic_order": "none"}, "run_times": {"this_property": ["Our DFT code, r²SCAN single point with Bader charges (10 atoms, 384 k-points): 31 s on 4 vCPUs (AMD EPYC)."]}}